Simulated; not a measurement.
{"formula": "ScPt2Si", "space_group": "Cmcm", "property": "Raman spectrum", "method": {"name": "harmonic modes at Γ, from force constants by perturbation theory in r²SCAN", "program": "The DFT code, with our own scripts for the modes and their symmetries", "known_error": "In our tests on 8 metals, half of 23 measured Raman lines were met within 2.1%, but three were 13 to 15% off."}, "notes": ["Only a few kinds of bond are examined in naming a mode's motion, so it may also stretch others.", "The lines' areas aren't calculated.", "The k-points can move a metal's low modes far: in our tests a denser mesh raised one by half in one metal, and made a large imaginary one real in another.", "The values leave out spin–orbit coupling."], "caution": "Some of these results are doubtful; see the notes after them.", "structure": {"cell": {"a": 3.705, "b": 9.834, "c": 6.971}, "sites": [["Sc", "4c", 0, 0.049, 0.25], ["Pt", "8f", 0, 0.361, 0.0481], ["Si", "4c", 0, 0.7677, 0.25]], "relaxed_in": "r²SCAN", "starting_structure": "a calculated one from the Materials Project"}, "values": {"lines_allowed_by_symmetry": 12, "strongest_line_cm-1": null, "strongest_line_percent_of_area": null, "strongest_line_efficiency_1e-9_per_cm_per_sr": null, "total_efficiency_1e-9_per_cm_per_sr": null, "lines": [{"frequency_cm-1": 79, "symmetry": "B3g", "kinetic_energy_and_motion": "Pt 100%"}, {"frequency_cm-1": 94, "symmetry": "B1g", "kinetic_energy_and_motion": "Pt 97%"}, {"frequency_cm-1": 99, "symmetry": "B2g", "kinetic_energy_and_motion": "Pt 100%"}, {"frequency_cm-1": 136, "symmetry": "B3g", "kinetic_energy_and_motion": "Pt 88%"}, {"frequency_cm-1": 142, "symmetry": "Ag", "kinetic_energy_and_motion": "Pt 80%"}, {"frequency_cm-1": 154, "symmetry": "Ag", "kinetic_energy_and_motion": "Pt 100%"}, {"frequency_cm-1": 173, "symmetry": "Ag", "kinetic_energy_and_motion": "Sc 62%, Si 19%, Pt 19%"}, {"frequency_cm-1": 185, "symmetry": "B1g", "kinetic_energy_and_motion": "Sc 97%"}, {"frequency_cm-1": 208, "symmetry": "B3g", "kinetic_energy_and_motion": "Sc 85%"}, {"frequency_cm-1": 326, "symmetry": "B1g", "kinetic_energy_and_motion": "Si 96%; stretches Pt–Si"}, {"frequency_cm-1": 370, "symmetry": "Ag", "kinetic_energy_and_motion": "Si 70%, Sc 28%; stretches Pt–Si"}, {"frequency_cm-1": 403, "symmetry": "B3g", "kinetic_energy_and_motion": "Si 92%; stretches Pt–Si"}], "optical_modes_by_where_symmetry_allows_them": {"Raman": "4Ag + 3B1g + B2g + 4B3g", "infrared": "3B1u + 3B2u + 2B3u", "neither Raman nor infrared": "Au"}}, "ground_state": {"method": "r²SCAN", "program": "dft", "energy_above_hull_meV_per_atom": 0, "magnetic_order": "none"}, "notes_on_the_results": {"notes": ["In r²SCAN the crystal has no gap, so any laser would be in resonance.", "A separate calculation of its harmonic spectrum, by frozen waves, found no imaginary mode at its own wavevectors."]}, "run_times": {"this_property": ["r²SCAN DFPT Γ-point phonons with their ground state (8 atoms, 750 k-points): 8.1 min on 16 vCPUs (AMD EPYC)."]}}